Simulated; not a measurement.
{"formula": "BaEuH2I2", "space_group": "P4mm", "property": "orbital make-up of the electronic states", "method": {"name": "r²SCAN+rVV10, with Löwdin's projections of the states", "program": "our DFT code", "known_error": "In our tests on 61 crystals, our DFT code and VASP agreed within 0.05 eV on a centre and 1 point on a share nine times in ten, but another choice of orbitals often changes a share by 10 to 60% of itself, and typically moves a centre by 0.1 eV, or by 0.3 for an early metal's d and 0.7 for a metal's p."}, "notes": ["Our DFT code projects the states on free atoms' orbitals, made orthogonal by Löwdin's method, and our own script averages over energy, so counts and shares are approximate.", "A shell's centre is the mean energy of the middle 80% of its filled states, over all its element's atoms, and its marks are the means around their 10% and 90% points. Its count includes its share of the bonds, so a formally empty shell has one too.", "Energies are from the valence-band top, and states are counted down to −12 eV, or −17 for Ba 5p, Eu 5d and I 5p. A shell may have gaps between its marks, so its centre is a mean and needn't be a level. Weight in a distant band can pull a mark far out, and the centre too.", "The shares of the highest filled and the lowest empty state are means over any states that are degenerate with them. Those within 0.3 eV can differ, since a flatter band nearby can outweigh that state.", "The rest of the states lies in shells that aren't named, such as most elements' outer s, or in no orbital, as between the atoms. Most metals' empty p shells aren't projected on, so their neighbours' counts and shares take in part of that weight.", "The empty d shell of Ba is projected on for the shares, and not for the counts.", "The d shells of Ba and Eu are wide enough to take in part of the neighbours' states, so their weight in the filled states can be too high.", "These states are calculated without spin–orbit coupling, which would split Ba 5p, Eu 4f and I 5p.", "The remaining notes are on the crystal's structure and ground state.", "r²SCAN can make the volume of a compound of divalent Eu 5% too small.", "r²SCAN puts europium's filled 4f states too high, so the real gap may be much wider than r²SCAN's.", "With spin–orbit coupling a gap in r²SCAN+rVV10 is usually too narrow, so it needn't be nearer the real one than the gap without.", "r²SCAN+rVV10 can choose the wrong magnetic order, or give one to a crystal that really has none."], "caution": "The crystal's structure or ground state is in some doubt; see the notes after the results.", "structure": {"cell": {"a": 4.499, "c": 7.762}, "sites": [["Ba", "1a", 0, 0, 0], ["Eu", "1b", 0.5, 0.5, 0.3369], ["H", "2c", 0.5, 0, 0.1801], ["I", "1a", 0, 0, 0.5006], ["I", "1b", 0.5, 0.5, 0.8156]], "relaxed_in": "r²SCAN+rVV10", "starting_structure": "a calculated one from the Open Quantum Materials Database"}, "values": {"filled_shells": {"Ba 5p": {"electrons_per_atom": 6.0, "centre_eV": -14.04, "lower_mark_eV": -14.7, "upper_mark_eV": -13.3}, "Eu 5d": {"electrons_per_atom": 1.4, "centre_eV": null, "lower_mark_eV": null, "upper_mark_eV": -3.0}, "Eu 4f": {"electrons_per_atom": 7.0, "centre_eV": -0.06, "lower_mark_eV": -0.1, "upper_mark_eV": 0.0}, "H 1s": {"electrons_per_atom": 1.4, "centre_eV": -3.54, "lower_mark_eV": -5.0, "upper_mark_eV": -2.7}, "I 5p": {"electrons_per_atom": 5.5, "centre_eV": -4.11, "lower_mark_eV": -5.3, "upper_mark_eV": -3.0}}, "shares_within_0.3_eV_of_the_valence_band_top_percent": {"Eu 4f": 99}, "shares_within_0.3_eV_of_the_conduction_band_bottom_percent": {"Ba 5d": 40, "Eu 5d": 31, "I 5p": 2, "Eu 4f": 1, "H 1s": 1, "the rest": 25}, "shares_of_the_highest_filled_state_percent": {"Eu 4f": 97, "I 5p": 2}, "shares_of_the_lowest_empty_state_percent": {"Ba 5d": 53, "Eu 5d": 35, "Eu 4f": 2, "the rest": 10}}, "ground_state": {"method": "r²SCAN+rVV10", "program": "our DFT code", "energy_above_hull_meV_per_atom": 29, "magnetic_order": "antiferromagnetic"}, "notes_on_the_results": {"notes": ["Part of Eu 5d lies far down, among the s bands, which pull its lower mark down to −12.2 eV, and can pull its centre too, which comes out at −4.53 eV, so neither is given as a value.", "The highest energy at which Ba 5p holds most of the states is −13.39 eV, and the next band begins 7.65 eV above that.", "The remaining notes are on the crystal's structure and ground state.", "The crystal's strongest bonds, judged by their lengths, formed layers before its relaxation, and now form a three-dimensional network."]}, "run_times": {"this_property": ["Our DFT code, r²SCAN+rVV10 single point with density of states, 2 runs (12 atoms, 100 k-points, 567-point k-mesh for the density of states, spin-polarised): 46 to 51 s each on 16 vCPUs (Intel Xeon).", "Of these, the runs added for the analysis of the shells (methods run: r²SCAN+rVV10) used 12 vCPU-minutes.", "Of these, the runs added for the analysis of the band edges (methods run: r²SCAN+rVV10) used 14 vCPU-minutes.", "A calculation may also rest on runs that weren't added for it."]}}